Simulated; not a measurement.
{"material": "amorphous In₀.₆Hf₀.₄O₁.₇ on GaN", "family": "amorphous insulators on GaN and silicon carbide", "design": {"channel": "GaN", "host": "In", "guest": "Hf", "share": 0.4, "nitrogen": 0}, "what": "one periodic stack of amorphous In₀.₆Hf₀.₄O₁.₇ and GaN(0001), with two interfaces", "formula": "Ga120Hf17In26H18N120O82", "method": "Quenched from the melt with the learned potential PET-MAD, and partly relaxed in r²SCAN with the channel's inner planes held. The barriers use this stack's line-up, HSE06 edges for the channel, and dielectric-dependent PBE0 edges for the vibrating glass. The channel is two mirrored halves, whose backs are capped with hydrogen and face each other across a gap.", "check_against_measurements": {"summary": "Barriers for holes were compared with 18 photoemission values from three groups, mostly of simple oxides on GaN. A change of insulator within one group's values was 0.63 eV off, against 1.03 eV for predicting no change, but among the metal oxides alone it was hardly better than predicting no change. Barriers for electrons failed the same check (1.6 eV off, no better than no change), and oxynitrides, the interface's own dipole and the other properties are unchecked.", "properties": {"barrier for holes": {"bar": "missed, with an error in a change of 0.63 eV, where 0.5 was allowed and predicting no change gives 1.03", "least_change_taken_as_resolved": "0.65 eV"}}, "failed": {"barrier for electrons": "an error in a change of 1.63 eV, against a bar of 0.50 and 1.60 for predicting no change"}}, "known_limit": "Against 12 measured cases on GaN and SiC, ten of this method's conduction edges were within about 0.8 eV, as often high as low. MgO's was about 3 eV too low, and that of an oxide of Al and Ti 1.5 eV too high. So a change in the barrier for electrons between insulators was no better than predicting none.", "caveats": ["By our own rule, a cell is partly crystallised if its cations' strongest Bragg peak is over half a perfect crystal's. Glassy ones have 0.15 to 0.4 of it, and some lie between.", "The hybrid's gaps of these glasses can miss those of real films by about 2 eV either way. Silica's is 9.9 eV against a measured 8.9 (Afanas'ev and Stesmans, 2000), and MgO's barriers on GaN are 2.3 eV for holes and 0.1 for electrons, against a measured 1.2 and 2.8 (Supardan and colleagues, 2019)."], "quench_ps": 14.1, "partly_crystallised": false, "strongest_bragg_peak_of_the_cations": 0.337, "barriers_ev": {"electrons": -0.379, "holes": 0.993}, "r2scan_gap_at_one_k_point_ev": 2.226, "largest_force_left_ev_angstrom": 0.086, "structure_from_learned_potential": {"lattice_angstrom": [[9.567, 5.524, 0.0], [-9.567, 5.524, 0.0], [0.0, 0.0, 47.171]], "sites_fractional": [["Ga", 0.0015, 0.4972, 0.5961], ["Ga", 0.1625, 0.8296, 0.593], ["Ga", 0.9945, 0.996, 0.5946], ["Ga", 0.1642, 0.3292, 0.5929], ["Ga", 0.3284, 0.6625, 0.5951], ["Ga", 0.3305, 0.1594, 0.593], ["Ga", 0.4989, 0.4968, 0.5944], ["Ga", 0.6652, 0.8282, 0.5951], ["Ga", 0.5014, 0.996, 0.5929], ["Ga", 0.6597, 0.324, 0.5968], ["Ga", 0.8284, 0.6597, 0.5955], ["Ga", 0.8333, 0.1658, 0.5961], ["N", 0.1636, 0.6626, 0.5807], ["N", 0.332, 0.9938, 0.5803], ["N", 0.1633, 0.1606, 0.5808], ["N", 0.3327, 0.4985, 0.5813], ["N", 0.4979, 0.8263, 0.5813], ["N", 0.4982, 0.3297, 0.5811], ["N", 0.6651, 0.6629, 0.5812], ["N", 0.8283, 0.9974, 0.5814], ["N", 0.6681, 0.1652, 0.5811], ["N", 0.8303, 0.4929, 0.583], ["N", 0.9936, 0.8279, 0.581], ["N", 0.9981, 0.3312, 0.5809], ["Ga", 0.1661, 0.6655, 0.5397], ["Ga", 0.3332, 0.9992, 0.5392], ["Ga", 0.166, 0.1656, 0.5395], ["Ga", 0.3337, 0.5003, 0.5398], ["Ga", 0.4998, 0.8321, 0.5399], ["Ga", 0.5006, 0.3332, 0.5399], ["Ga", 0.6669, 0.6665, 0.5399], ["Ga", 0.8324, 0.0, 0.5401], ["Ga", 0.6677, 0.1674, 0.54], ["Ga", 0.833, 0.4988, 0.5408], ["Ga", 0.9986, 0.8325, 0.5398], ["Ga", 0.9991, 0.3331, 0.5399], ["N", 0.0, 0.5, 0.5262], ["N", 0.1667, 0.8333, 0.5262], ["N", 0.0, 0.0, 0.5262], ["N", 0.1667, 0.3333, 0.5262], ["N", 0.3333, 0.6667, 0.5262], ["N", 0.3333, 0.1667, 0.5262], ["N", 0.5, 0.5, 0.5262], ["N", 0.6667, 0.8333, 0.5262], ["N", 0.5, 0.0, 0.5262], ["N", 0.6667, 0.3333, 0.5262], ["N", 0.8333, 0.6667, 0.5262], ["N", 0.8333, 0.1667, 0.5262], ["Ga", 0.0, 0.5, 0.4847], ["Ga", 0.1667, 0.8333, 0.4847], ["Ga", 0.0, 0.0, 0.4847], ["Ga", 0.1667, 0.3333, 0.4847], ["Ga", 0.3333, 0.6667, 0.4847], ["Ga", 0.3333, 0.1667, 0.4847], ["Ga", 0.5, 0.5, 0.4847], ["Ga", 0.6667, 0.8333, 0.4847], ["Ga", 0.5, 0.0, 0.4847], ["Ga", 0.6667, 0.3333, 0.4847], ["Ga", 0.8333, 0.6667, 0.4847], ["Ga", 0.8333, 0.1667, 0.4847], ["N", 0.1667, 0.6667, 0.4711], ["N", 0.3333, 1.0, 0.4711], ["N", 0.1667, 0.1667, 0.4711], ["N", 0.3333, 0.5, 0.4711], ["N", 0.5, 0.8333, 0.4711], ["N", 0.5, 0.3333, 0.4711], ["N", 0.6667, 0.6667, 0.4711], ["N", 0.8333, 1.0, 0.4711], ["N", 0.6667, 0.1667, 0.4711], ["N", 0.8333, 0.5, 0.4711], ["N", 0.0, 0.8333, 0.4711], ["N", 1.0, 0.3333, 0.4711], ["Ga", 0.1667, 0.6667, 0.4296], ["Ga", 0.3333, 1.0, 0.4296], ["Ga", 0.1667, 0.1667, 0.4296], ["Ga", 0.3333, 0.5, 0.4296], ["Ga", 0.5, 0.8333, 0.4296], ["Ga", 0.5, 0.3333, 0.4296], ["Ga", 0.6667, 0.6667, 0.4296], ["Ga", 0.8333, 1.0, 0.4296], ["Ga", 0.6667, 0.1667, 0.4296], ["Ga", 0.8333, 0.5, 0.4296], ["Ga", 0.0, 0.8333, 0.4296], ["Ga", 1.0, 0.3333, 0.4296], ["N", 0.0, 0.5, 0.4161], ["N", 0.1667, 0.8333, 0.4161], ["N", 0.0, 0.0, 0.4161], ["N", 0.1667, 0.3333, 0.4161], ["N", 0.3333, 0.6667, 0.4161], ["N", 0.3333, 0.1667, 0.4161], ["N", 0.5, 0.5, 0.4161], ["N", 0.6667, 0.8333, 0.4161], ["N", 0.5, 0.0, 0.4161], ["N", 0.6667, 0.3333, 0.4161], ["N", 0.8333, 0.6667, 0.4161], ["N", 0.8333, 0.1667, 0.4161], ["Ga", 0.0, 0.5, 0.3746], ["Ga", 0.1667, 0.8333, 0.3746], ["Ga", 0.0, 0.0, 0.3746], ["Ga", 0.1667, 0.3333, 0.3746], ["Ga", 0.3333, 0.6667, 0.3746], ["Ga", 0.3333, 0.1667, 0.3746], ["Ga", 0.5, 0.5, 0.3746], ["Ga", 0.6667, 0.8333, 0.3746], ["Ga", 0.5, 0.0, 0.3746], ["Ga", 0.6667, 0.3333, 0.3746], ["Ga", 0.8333, 0.6667, 0.3746], ["Ga", 0.8333, 0.1667, 0.3746], ["N", 0.1667, 0.6667, 0.361], ["N", 0.3333, 1.0, 0.361], ["N", 0.1667, 0.1667, 0.361], ["N", 0.3333, 0.5, 0.361], ["N", 0.5, 0.8333, 0.361], ["N", 0.5, 0.3333, 0.361], ["N", 0.6667, 0.6667, 0.361], ["N", 0.8333, 1.0, 0.361], ["N", 0.6667, 0.1667, 0.361], ["N", 0.8333, 0.5, 0.361], ["N", 0.0, 0.8333, 0.361], ["N", 1.0, 0.3333, 0.361], ["H", 0.3333, 1.0, 0.3394], ["H", 0.1667, 0.1667, 0.3394], ["H", 0.3333, 0.5, 0.3394], ["H", 0.5, 0.8333, 0.3394], ["H", 0.6667, 0.6667, 0.3394], ["H", 0.6667, 0.1667, 0.3394], ["H", 0.8333, 0.5, 0.3394], ["H", 0.0, 0.8333, 0.3394], ["H", 1.0, 0.3333, 0.3394], ["Ga", 0.0013, 0.5039, 0.0006], ["Ga", 0.1698, 0.8374, 0.001], ["Ga", 0.0029, 0.0037, 0.999], ["Ga", 0.1716, 0.3391, 0.0001], ["Ga", 0.3361, 0.6682, 0.9977], ["Ga", 0.3341, 0.1706, 0.0004], ["Ga", 0.5019, 0.5022, 0.0009], ["Ga", 0.6688, 0.8391, 0.9992], ["Ga", 0.5012, 0.0021, 0.9992], ["Ga", 0.6693, 0.3375, 0.0022], ["Ga", 0.836, 0.6701, 0.0016], ["Ga", 0.8364, 0.173, 0.9991], ["N", 0.1697, 0.6691, 0.0134], ["N", 0.3371, 0.0049, 0.0135], ["N", 0.1681, 0.1698, 0.0136], ["N", 0.3364, 0.5044, 0.0138], ["N", 0.5008, 0.8363, 0.0127], ["N", 0.5017, 0.3358, 0.0144], ["N", 0.668, 0.6717, 0.0136], ["N", 0.8362, 0.0054, 0.0127], ["N", 0.6688, 0.1683, 0.0136], ["N", 0.8352, 0.5029, 0.0146], ["N", 0.0029, 0.8385, 0.0141], ["N", 0.0027, 0.3369, 0.0133], ["Ga", 0.1677, 0.6669, 0.0546], ["Ga", 0.3343, 0.0008, 0.0549], ["Ga", 0.1667, 0.1669, 0.0548], ["Ga", 0.3337, 0.501, 0.0548], ["Ga", 0.4998, 0.8333, 0.0543], ["Ga", 0.4999, 0.3336, 0.0554], ["Ga", 0.6666, 0.6675, 0.0549], ["Ga", 0.8338, 0.0007, 0.0544], ["Ga", 0.667, 0.1661, 0.0549], ["Ga", 0.834, 0.5005, 0.0556], ["Ga", 0.0007, 0.8346, 0.0551], ["Ga", 0.0003, 0.3335, 0.0547], ["N", 0.0, 0.5, 0.0686], ["N", 0.1667, 0.8333, 0.0686], ["N", 0.0, 0.0, 0.0686], ["N", 0.1667, 0.3333, 0.0686], ["N", 0.3333, 0.6667, 0.0686], ["N", 0.3333, 0.1667, 0.0686], ["N", 0.5, 0.5, 0.0686], ["N", 0.6667, 0.8333, 0.0686], ["N", 0.5, 0.0, 0.0686], ["N", 0.6667, 0.3333, 0.0686], ["N", 0.8333, 0.6667, 0.0686], ["N", 0.8333, 0.1667, 0.0686], ["Ga", 0.0, 0.5, 0.1101], ["Ga", 0.1667, 0.8333, 0.1101], ["Ga", 0.0, 0.0, 0.1101], ["Ga", 0.1667, 0.3333, 0.1101], ["Ga", 0.3333, 0.6667, 0.1101], ["Ga", 0.3333, 0.1667, 0.1101], ["Ga", 0.5, 0.5, 0.1101], ["Ga", 0.6667, 0.8333, 0.1101], ["Ga", 0.5, 0.0, 0.1101], ["Ga", 0.6667, 0.3333, 0.1101], ["Ga", 0.8333, 0.6667, 0.1101], ["Ga", 0.8333, 0.1667, 0.1101], ["N", 0.1667, 0.6667, 0.1237], ["N", 0.3333, 1.0, 0.1237], ["N", 0.1667, 0.1667, 0.1237], ["N", 0.3333, 0.5, 0.1237], ["N", 0.5, 0.8333, 0.1237], ["N", 0.5, 0.3333, 0.1237], ["N", 0.6667, 0.6667, 0.1237], ["N", 0.8333, 1.0, 0.1237], ["N", 0.6667, 0.1667, 0.1237], ["N", 0.8333, 0.5, 0.1237], ["N", 0.0, 0.8333, 0.1237], ["N", 1.0, 0.3333, 0.1237], ["Ga", 0.1667, 0.6667, 0.1652], ["Ga", 0.3333, 1.0, 0.1652], ["Ga", 0.1667, 0.1667, 0.1652], ["Ga", 0.3333, 0.5, 0.1652], ["Ga", 0.5, 0.8333, 0.1652], ["Ga", 0.5, 0.3333, 0.1652], ["Ga", 0.6667, 0.6667, 0.1652], ["Ga", 0.8333, 1.0, 0.1652], ["Ga", 0.6667, 0.1667, 0.1652], ["Ga", 0.8333, 0.5, 0.1652], ["Ga", 0.0, 0.8333, 0.1652], ["Ga", 1.0, 0.3333, 0.1652], ["N", 0.0, 0.5, 0.1787], ["N", 0.1667, 0.8333, 0.1787], ["N", 0.0, 0.0, 0.1787], ["N", 0.1667, 0.3333, 0.1787], ["N", 0.3333, 0.6667, 0.1787], ["N", 0.3333, 0.1667, 0.1787], ["N", 0.5, 0.5, 0.1787], ["N", 0.6667, 0.8333, 0.1787], ["N", 0.5, 0.0, 0.1787], ["N", 0.6667, 0.3333, 0.1787], ["N", 0.8333, 0.6667, 0.1787], ["N", 0.8333, 0.1667, 0.1787], ["Ga", 0.0, 0.5, 0.2202], ["Ga", 0.1667, 0.8333, 0.2202], ["Ga", 0.0, 0.0, 0.2202], ["Ga", 0.1667, 0.3333, 0.2202], ["Ga", 0.3333, 0.6667, 0.2202], ["Ga", 0.3333, 0.1667, 0.2202], ["Ga", 0.5, 0.5, 0.2202], ["Ga", 0.6667, 0.8333, 0.2202], ["Ga", 0.5, 0.0, 0.2202], ["Ga", 0.6667, 0.3333, 0.2202], ["Ga", 0.8333, 0.6667, 0.2202], ["Ga", 0.8333, 0.1667, 0.2202], ["N", 0.1667, 0.6667, 0.2338], ["N", 0.3333, 1.0, 0.2338], ["N", 0.1667, 0.1667, 0.2338], ["N", 0.3333, 0.5, 0.2338], ["N", 0.5, 0.8333, 0.2338], ["N", 0.5, 0.3333, 0.2338], ["N", 0.6667, 0.6667, 0.2338], ["N", 0.8333, 1.0, 0.2338], ["N", 0.6667, 0.1667, 0.2338], ["N", 0.8333, 0.5, 0.2338], ["N", 0.0, 0.8333, 0.2338], ["N", 1.0, 0.3333, 0.2338], ["H", 0.3333, 1.0, 0.2554], ["H", 0.1667, 0.1667, 0.2554], ["H", 0.3333, 0.5, 0.2554], ["H", 0.5, 0.8333, 0.2554], ["H", 0.6667, 0.6667, 0.2554], ["H", 0.6667, 0.1667, 0.2554], ["H", 0.8333, 0.5, 0.2554], ["H", 0.0, 0.8333, 0.2554], ["H", 1.0, 0.3333, 0.2554], ["In", 0.3312, 0.3224, 0.6526], ["O", 0.7886, 0.2117, 0.8493], ["In", 0.1002, 0.5476, 0.8142], ["O", 0.7648, 0.391, 0.7352], ["Hf", 0.0199, 0.3158, 0.6611], ["O", 0.4827, 0.1198, 0.7409], ["O", 0.6377, 0.2252, 0.7929], ["Hf", 0.3731, 0.3845, 0.769], ["O", 0.9906, 0.5092, 0.9614], ["O", 0.605, 0.3111, 0.8576], ["O", 0.9775, 0.147, 0.6837], ["O", 0.4899, 0.6508, 0.6816], ["In", 0.6762, 0.6757, 0.9414], ["In", 0.6832, 0.0113, 0.9348], ["In", 0.4674, 0.7279, 0.7756], ["In", 0.2844, 0.1428, 0.878], ["In", 0.7402, 0.3748, 0.8241], ["O", 0.2216, 0.3637, 0.7982], ["Hf", 0.3314, 0.4846, 0.834], ["O", 0.3794, 0.677, 0.8566], ["O", 0.4786, 0.8484, 0.7422], ["O", 0.9649, 0.1129, 0.849], ["In", 0.1493, 0.1563, 0.7076], ["O", 0.9688, 0.978, 0.633], ["O", 0.6722, 0.8467, 0.9597], ["O", 0.3939, 0.2266, 0.6832], ["O", 0.1394, 0.8157, 0.6316], ["In", 0.0062, 0.8335, 0.9398], ["O", 0.0118, 0.0098, 0.9597], ["O", 0.106, 0.9581, 0.6924], ["O", 0.8387, 0.6755, 0.9631], ["O", 0.3106, 0.6635, 0.8066], ["Hf", 0.6769, 0.6704, 0.8231], ["O", 0.3573, 0.1916, 0.9612], ["In", 0.1304, 0.1585, 0.8155], ["O", 0.5696, 0.9613, 0.8383], ["O", 0.1723, 0.8403, 0.9622], ["O", 0.844, 0.1896, 0.959], ["Hf", 0.7697, 0.0232, 0.8273], ["O", 0.7358, 0.8403, 0.8528], ["Hf", 0.1804, 0.7055, 0.6609], ["O", 0.0893, 0.9507, 0.8733], ["O", 0.074, 0.7209, 0.9116], ["Hf", 0.5151, 0.1889, 0.9411], ["O", 0.652, 0.4812, 0.6874], ["O", 0.5338, 0.5465, 0.8523], ["O", 0.9869, 0.6556, 0.6785], ["O", 0.4891, 0.56, 0.8005], ["O", 0.3562, 0.9312, 0.8014], ["O", 0.573, 0.9199, 0.8982], ["In", 0.819, 0.989, 0.6606], ["In", 0.8132, 0.4635, 0.6578], ["O", 0.1353, 0.716, 0.8416], ["In", 0.3521, 0.3633, 0.9355], ["O", 0.5911, 0.1768, 0.6925], ["O", 0.0252, 0.4127, 0.7445], ["O", 0.8491, 0.1332, 0.7925], ["Hf", 0.4422, 0.1099, 0.7822], ["Hf", 0.6338, 0.4716, 0.8827], ["O", 0.3738, 0.0082, 0.8657], ["O", 0.1303, 0.4319, 0.846], ["O", 0.0091, 0.0365, 0.7404], ["O", 0.4653, 0.2807, 0.9067], ["Hf", 0.9751, 0.5099, 0.7175], ["Hf", 0.8456, 0.3815, 0.9326], ["In", 0.4937, 0.8255, 0.6569], ["O", 0.1678, 0.3304, 0.6317], ["O", 0.5013, 0.4951, 0.6339], ["Hf", 0.353, 0.8425, 0.8381], ["O", 0.5621, 0.4262, 0.7535], ["In", 0.3227, 0.5445, 0.7088], ["O", 0.2819, 0.2796, 0.8472], ["Hf", 0.6437, 0.6299, 0.6642], ["Hf", 0.8489, 0.9717, 0.7666], ["O", 0.335, 0.6648, 0.9589], ["In", 0.7717, 0.5699, 0.7596], ["In", 0.0071, 0.731, 0.8716], ["O", 0.3272, 0.1956, 0.7906], ["O", 0.9583, 0.9781, 0.8013], ["In", 0.8339, 0.2787, 0.7652], ["O", 0.6574, 0.8106, 0.6351], ["O", 0.3385, 0.1537, 0.6318], ["O", 0.0133, 0.4961, 0.6358], ["O", 0.3491, 0.8925, 0.6741], ["O", 0.1827, 0.3432, 0.9611], ["O", 0.7989, 0.6174, 0.8575], ["O", 0.6722, 0.8388, 0.7978], ["In", 0.5941, 0.1082, 0.8725], ["O", 0.759, 0.0817, 0.7423], ["O", 0.899, 0.3714, 0.6845], ["In", 0.9943, 0.8369, 0.6566], ["O", 0.511, 0.502, 0.9619], ["O", 0.6431, 0.2994, 0.6362], ["O", 0.3131, 0.6767, 0.6344], ["O", 0.844, 0.7961, 0.911], ["O", 0.8136, 0.8028, 0.6822], ["O", 0.545, 0.5777, 0.9064], ["In", 0.5498, 0.7395, 0.8813], ["In", 0.9793, 0.2815, 0.8726], ["O", 0.2175, 0.3599, 0.6855], ["O", 0.6697, 0.1932, 0.9143], ["O", 0.1739, 0.5918, 0.696], ["O", 0.5142, 0.0239, 0.9595], ["O", 0.6464, 0.9581, 0.6852], ["O", 0.1919, 0.2295, 0.9078], ["O", 0.9646, 0.6699, 0.7382], ["O", 0.3715, 0.5482, 0.7495], ["O", 0.6739, 0.3314, 0.9625], ["O", 0.8061, 0.6399, 0.6353], ["Hf", 0.5881, 0.0187, 0.7203], ["O", 0.7719, 0.4824, 0.9104], ["In", 0.0253, 0.1863, 0.9376], ["In", 0.1764, 0.6714, 0.9412], ["In", 0.9456, 0.8332, 0.7204], ["O", 0.7484, 0.5621, 0.8033], ["O", 0.9101, 0.4402, 0.7979], ["O", 0.7834, 0.7712, 0.7513], ["In", 0.9086, 0.9557, 0.8815], ["Hf", 0.5353, 0.304, 0.7168], ["O", 0.8745, 0.0915, 0.906], ["Hf", 0.4671, 0.113, 0.6584], ["O", 0.9947, 0.382, 0.9097], ["O", 0.8633, 0.1762, 0.6351], ["O", 0.5212, 0.0025, 0.6314], ["O", 0.3283, 0.2773, 0.7322]]}, "structure_after_r2scan": {"lattice_angstrom": [[9.567, 5.524, 0.0], [-9.567, 5.524, 0.0], [0.0, 0.0, 47.171]], "sites_fractional": [["Ga", 0.0018, 0.4993, 0.596], ["Ga", 0.163, 0.8323, 0.5931], ["Ga", 0.9952, 0.9988, 0.5945], ["Ga", 0.1643, 0.3318, 0.5931], ["Ga", 0.3285, 0.6651, 0.5952], ["Ga", 0.3307, 0.1624, 0.5931], ["Ga", 0.4995, 0.4992, 0.5943], ["Ga", 0.6657, 0.8307, 0.5948], ["Ga", 0.5014, 0.9987, 0.5926], ["Ga", 0.6604, 0.3266, 0.5963], ["Ga", 0.8287, 0.6625, 0.5952], ["Ga", 0.8346, 0.169, 0.596], ["N", 0.164, 0.6652, 0.5809], ["N", 0.3321, 0.9967, 0.5803], ["N", 0.1638, 0.1636, 0.5808], ["N", 0.3331, 0.501, 0.5814], ["N", 0.498, 0.8286, 0.5813], ["N", 0.4987, 0.3322, 0.581], ["N", 0.6654, 0.6651, 0.581], ["N", 0.829, 0.0001, 0.5814], ["N", 0.6688, 0.1676, 0.581], ["N", 0.8308, 0.4955, 0.583], ["N", 0.9941, 0.8305, 0.5811], ["N", 0.9989, 0.3339, 0.5809], ["Ga", 0.1662, 0.6659, 0.5398], ["Ga", 0.3332, 0.9995, 0.5392], ["Ga", 0.1661, 0.1661, 0.5396], ["Ga", 0.3337, 0.5007, 0.5399], ["Ga", 0.4997, 0.8322, 0.5398], ["Ga", 0.5006, 0.3336, 0.5398], ["Ga", 0.6668, 0.6667, 0.5398], ["Ga", 0.8326, 0.0005, 0.5401], ["Ga", 0.668, 0.1678, 0.5399], ["Ga", 0.833, 0.4991, 0.5407], ["Ga", 0.9987, 0.8329, 0.5398], ["Ga", 0.9993, 0.3335, 0.5398], ["N", 0.0, 0.5, 0.5262], ["N", 0.1667, 0.8333, 0.5262], ["N", 0.0, 0.0, 0.5262], ["N", 0.1667, 0.3333, 0.5262], ["N", 0.3333, 0.6667, 0.5262], ["N", 0.3333, 0.1667, 0.5262], ["N", 0.5, 0.5, 0.5262], ["N", 0.6667, 0.8333, 0.5262], ["N", 0.5, 0.0, 0.5262], ["N", 0.6667, 0.3333, 0.5262], ["N", 0.8333, 0.6667, 0.5262], ["N", 0.8333, 0.1667, 0.5262], ["Ga", 0.0, 0.5, 0.4847], ["Ga", 0.1667, 0.8333, 0.4847], ["Ga", 0.0, 0.0, 0.4847], ["Ga", 0.1667, 0.3333, 0.4847], ["Ga", 0.3333, 0.6667, 0.4847], ["Ga", 0.3333, 0.1667, 0.4847], ["Ga", 0.5, 0.5, 0.4847], ["Ga", 0.6667, 0.8333, 0.4847], ["Ga", 0.5, 0.0, 0.4847], ["Ga", 0.6667, 0.3333, 0.4847], ["Ga", 0.8333, 0.6667, 0.4847], ["Ga", 0.8333, 0.1667, 0.4847], ["N", 0.1667, 0.6667, 0.4711], ["N", 0.3333, 1.0, 0.4711], ["N", 0.1667, 0.1667, 0.4711], ["N", 0.3333, 0.5, 0.4711], ["N", 0.5, 0.8333, 0.4711], ["N", 0.5, 0.3333, 0.4711], ["N", 0.6667, 0.6667, 0.4711], ["N", 0.8333, 1.0, 0.4711], ["N", 0.6667, 0.1667, 0.4711], ["N", 0.8333, 0.5, 0.4711], ["N", 0.0, 0.8333, 0.4711], ["N", 1.0, 0.3333, 0.4711], ["Ga", 0.1667, 0.6667, 0.4296], ["Ga", 0.3333, 1.0, 0.4296], ["Ga", 0.1667, 0.1667, 0.4296], ["Ga", 0.3333, 0.5, 0.4296], ["Ga", 0.5, 0.8333, 0.4296], ["Ga", 0.5, 0.3333, 0.4296], ["Ga", 0.6667, 0.6667, 0.4296], ["Ga", 0.8333, 1.0, 0.4296], ["Ga", 0.6667, 0.1667, 0.4296], ["Ga", 0.8333, 0.5, 0.4296], ["Ga", 0.0, 0.8333, 0.4296], ["Ga", 1.0, 0.3333, 0.4296], ["N", 0.0, 0.5, 0.4161], ["N", 0.1667, 0.8333, 0.4161], ["N", 0.0, 0.0, 0.4161], ["N", 0.1667, 0.3333, 0.4161], ["N", 0.3333, 0.6667, 0.4161], ["N", 0.3333, 0.1667, 0.4161], ["N", 0.5, 0.5, 0.4161], ["N", 0.6667, 0.8333, 0.4161], ["N", 0.5, 0.0, 0.4161], ["N", 0.6667, 0.3333, 0.4161], ["N", 0.8333, 0.6667, 0.4161], ["N", 0.8333, 0.1667, 0.4161], ["Ga", 0.0, 0.5, 0.3746], ["Ga", 0.1667, 0.8333, 0.3746], ["Ga", 0.0, 0.0, 0.3746], ["Ga", 0.1667, 0.3333, 0.3746], ["Ga", 0.3333, 0.6667, 0.3746], ["Ga", 0.3333, 0.1667, 0.3746], ["Ga", 0.5, 0.5, 0.3746], ["Ga", 0.6667, 0.8333, 0.3746], ["Ga", 0.5, 0.0, 0.3746], ["Ga", 0.6667, 0.3333, 0.3746], ["Ga", 0.8333, 0.6667, 0.3746], ["Ga", 0.8333, 0.1667, 0.3746], ["N", 0.1667, 0.6667, 0.361], ["N", 0.3333, 1.0, 0.361], ["N", 0.1667, 0.1667, 0.361], ["N", 0.3333, 0.5, 0.361], ["N", 0.5, 0.8333, 0.361], ["N", 0.5, 0.3333, 0.361], ["N", 0.6667, 0.6667, 0.361], ["N", 0.8333, 1.0, 0.361], ["N", 0.6667, 0.1667, 0.361], ["N", 0.8333, 0.5, 0.361], ["N", 0.0, 0.8333, 0.361], ["N", 1.0, 0.3333, 0.361], ["H", 0.3333, 1.0, 0.3394], ["H", 0.1667, 0.1667, 0.3394], ["H", 0.3333, 0.5, 0.3394], ["H", 0.5, 0.8333, 0.3394], ["H", 0.6667, 0.6667, 0.3394], ["H", 0.6667, 0.1667, 0.3394], ["H", 0.8333, 0.5, 0.3394], ["H", 0.0, 0.8333, 0.3394], ["H", 1.0, 0.3333, 0.3394], ["Ga", 0.001, 0.5022, 0.0012], ["Ga", 0.1691, 0.8361, 0.0011], ["Ga", 0.0026, 0.0012, 0.9988], ["Ga", 0.1714, 0.3372, 0.9999], ["Ga", 0.336, 0.6666, 0.9984], ["Ga", 0.3343, 0.1686, 0.0004], ["Ga", 0.5012, 0.5, 0.0008], ["Ga", 0.6685, 0.8364, 0.9992], ["Ga", 0.501, 0.0, 0.9995], ["Ga", 0.6688, 0.335, 0.0027], ["Ga", 0.8352, 0.6683, 0.0017], ["Ga", 0.8359, 0.1706, 0.9992], ["N", 0.1697, 0.668, 0.0136], ["N", 0.3369, 0.0031, 0.0136], ["N", 0.1679, 0.1678, 0.0134], ["N", 0.3361, 0.5021, 0.0138], ["N", 0.5013, 0.8346, 0.0129], ["N", 0.5015, 0.3342, 0.0144], ["N", 0.6671, 0.6695, 0.0136], ["N", 0.8362, 0.0034, 0.0126], ["N", 0.6688, 0.1661, 0.0138], ["N", 0.8346, 0.5014, 0.0147], ["N", 0.0023, 0.8366, 0.0141], ["N", 0.0027, 0.3351, 0.0133], ["Ga", 0.1677, 0.6669, 0.0548], ["Ga", 0.3343, 0.0007, 0.0549], ["Ga", 0.1666, 0.1666, 0.0547], ["Ga", 0.3335, 0.5006, 0.0549], ["Ga", 0.4999, 0.8333, 0.0544], ["Ga", 0.4998, 0.3335, 0.0554], ["Ga", 0.6664, 0.6673, 0.0549], ["Ga", 0.8339, 0.0005, 0.0543], ["Ga", 0.667, 0.1658, 0.0551], ["Ga", 0.8338, 0.5004, 0.0557], ["Ga", 0.0006, 0.8344, 0.0551], ["Ga", 0.0003, 0.3331, 0.0548], ["N", 0.0, 0.5, 0.0686], ["N", 0.1667, 0.8333, 0.0686], ["N", 0.0, 0.0, 0.0686], ["N", 0.1667, 0.3333, 0.0686], ["N", 0.3333, 0.6667, 0.0686], ["N", 0.3333, 0.1667, 0.0686], ["N", 0.5, 0.5, 0.0686], ["N", 0.6667, 0.8333, 0.0686], ["N", 0.5, 0.0, 0.0686], ["N", 0.6667, 0.3333, 0.0686], ["N", 0.8333, 0.6667, 0.0686], ["N", 0.8333, 0.1667, 0.0686], ["Ga", 0.0, 0.5, 0.1101], ["Ga", 0.1667, 0.8333, 0.1101], ["Ga", 0.0, 0.0, 0.1101], ["Ga", 0.1667, 0.3333, 0.1101], ["Ga", 0.3333, 0.6667, 0.1101], ["Ga", 0.3333, 0.1667, 0.1101], ["Ga", 0.5, 0.5, 0.1101], ["Ga", 0.6667, 0.8333, 0.1101], ["Ga", 0.5, 0.0, 0.1101], ["Ga", 0.6667, 0.3333, 0.1101], ["Ga", 0.8333, 0.6667, 0.1101], ["Ga", 0.8333, 0.1667, 0.1101], ["N", 0.1667, 0.6667, 0.1237], ["N", 0.3333, 1.0, 0.1237], ["N", 0.1667, 0.1667, 0.1237], ["N", 0.3333, 0.5, 0.1237], ["N", 0.5, 0.8333, 0.1237], ["N", 0.5, 0.3333, 0.1237], ["N", 0.6667, 0.6667, 0.1237], ["N", 0.8333, 1.0, 0.1237], ["N", 0.6667, 0.1667, 0.1237], ["N", 0.8333, 0.5, 0.1237], ["N", 0.0, 0.8333, 0.1237], ["N", 1.0, 0.3333, 0.1237], ["Ga", 0.1667, 0.6667, 0.1652], ["Ga", 0.3333, 1.0, 0.1652], ["Ga", 0.1667, 0.1667, 0.1652], ["Ga", 0.3333, 0.5, 0.1652], ["Ga", 0.5, 0.8333, 0.1652], ["Ga", 0.5, 0.3333, 0.1652], ["Ga", 0.6667, 0.6667, 0.1652], ["Ga", 0.8333, 1.0, 0.1652], ["Ga", 0.6667, 0.1667, 0.1652], ["Ga", 0.8333, 0.5, 0.1652], ["Ga", 0.0, 0.8333, 0.1652], ["Ga", 1.0, 0.3333, 0.1652], ["N", 0.0, 0.5, 0.1787], ["N", 0.1667, 0.8333, 0.1787], ["N", 0.0, 0.0, 0.1787], ["N", 0.1667, 0.3333, 0.1787], ["N", 0.3333, 0.6667, 0.1787], ["N", 0.3333, 0.1667, 0.1787], ["N", 0.5, 0.5, 0.1787], ["N", 0.6667, 0.8333, 0.1787], ["N", 0.5, 0.0, 0.1787], ["N", 0.6667, 0.3333, 0.1787], ["N", 0.8333, 0.6667, 0.1787], ["N", 0.8333, 0.1667, 0.1787], ["Ga", 0.0, 0.5, 0.2202], ["Ga", 0.1667, 0.8333, 0.2202], ["Ga", 0.0, 0.0, 0.2202], ["Ga", 0.1667, 0.3333, 0.2202], ["Ga", 0.3333, 0.6667, 0.2202], ["Ga", 0.3333, 0.1667, 0.2202], ["Ga", 0.5, 0.5, 0.2202], ["Ga", 0.6667, 0.8333, 0.2202], ["Ga", 0.5, 0.0, 0.2202], ["Ga", 0.6667, 0.3333, 0.2202], ["Ga", 0.8333, 0.6667, 0.2202], ["Ga", 0.8333, 0.1667, 0.2202], ["N", 0.1667, 0.6667, 0.2338], ["N", 0.3333, 1.0, 0.2338], ["N", 0.1667, 0.1667, 0.2338], ["N", 0.3333, 0.5, 0.2338], ["N", 0.5, 0.8333, 0.2338], ["N", 0.5, 0.3333, 0.2338], ["N", 0.6667, 0.6667, 0.2338], ["N", 0.8333, 1.0, 0.2338], ["N", 0.6667, 0.1667, 0.2338], ["N", 0.8333, 0.5, 0.2338], ["N", 0.0, 0.8333, 0.2338], ["N", 1.0, 0.3333, 0.2338], ["H", 0.3333, 1.0, 0.2554], ["H", 0.1667, 0.1667, 0.2554], ["H", 0.3333, 0.5, 0.2554], ["H", 0.5, 0.8333, 0.2554], ["H", 0.6667, 0.6667, 0.2554], ["H", 0.6667, 0.1667, 0.2554], ["H", 0.8333, 0.5, 0.2554], ["H", 0.0, 0.8333, 0.2554], ["H", 1.0, 0.3333, 0.2554], ["In", 0.3306, 0.331, 0.6533], ["O", 0.7961, 0.2019, 0.851], ["In", 0.1137, 0.538, 0.815], ["O", 0.7575, 0.3972, 0.7352], ["Hf", 0.0217, 0.3267, 0.6612], ["O", 0.4831, 0.1237, 0.7417], ["O", 0.6436, 0.256, 0.7941], ["Hf", 0.3619, 0.3851, 0.7684], ["O", 0.9903, 0.504, 0.962], ["O", 0.6046, 0.3004, 0.8579], ["O", 0.9767, 0.157, 0.684], ["O", 0.4929, 0.6597, 0.6808], ["In", 0.6716, 0.6679, 0.9407], ["In", 0.6814, 0.0027, 0.9345], ["In", 0.4567, 0.7342, 0.7724], ["In", 0.2848, 0.1294, 0.8784], ["In", 0.7547, 0.4058, 0.8263], ["O", 0.2128, 0.3655, 0.7999], ["Hf", 0.3363, 0.4655, 0.836], ["O", 0.3971, 0.6718, 0.8512], ["O", 0.4589, 0.827, 0.7348], ["O", 0.974, 0.1098, 0.8492], ["In", 0.1439, 0.164, 0.7079], ["O", 0.9728, 0.9865, 0.633], ["O", 0.6713, 0.8404, 0.9597], ["O", 0.396, 0.2352, 0.683], ["O", 0.1422, 0.8232, 0.6318], ["In", 0.002, 0.8253, 0.9392], ["O", 0.01, 0.0032, 0.9594], ["O", 0.1054, 0.9677, 0.6928], ["O", 0.8354, 0.6735, 0.9632], ["O", 0.3058, 0.6928, 0.8018], ["Hf", 0.6632, 0.6766, 0.8193], ["O", 0.3593, 0.1864, 0.9612], ["In", 0.1242, 0.1525, 0.8148], ["O", 0.5761, 0.9587, 0.8388], ["O", 0.1686, 0.8348, 0.9624], ["O", 0.8428, 0.1834, 0.9591], ["Hf", 0.7778, 0.0289, 0.8273], ["O", 0.7397, 0.834, 0.8512], ["Hf", 0.1841, 0.7156, 0.6613], ["O", 0.089, 0.9377, 0.8741], ["O", 0.0712, 0.7104, 0.9124], ["Hf", 0.5166, 0.1825, 0.9412], ["O", 0.6517, 0.4882, 0.6877], ["O", 0.5491, 0.54, 0.8509], ["O", 0.9881, 0.6645, 0.6781], ["O", 0.4751, 0.5542, 0.8001], ["O", 0.3786, 0.9588, 0.8017], ["O", 0.5696, 0.9078, 0.8983], ["In", 0.822, 0.9977, 0.6602], ["In", 0.8147, 0.4721, 0.6575], ["O", 0.149, 0.7116, 0.8423], ["In", 0.3514, 0.3548, 0.9353], ["O", 0.5877, 0.1813, 0.6928], ["O", 0.014, 0.4124, 0.7449], ["O", 0.8427, 0.1382, 0.7922], ["Hf", 0.4495, 0.1334, 0.7827], ["Hf", 0.6358, 0.4596, 0.8833], ["O", 0.375, 0.0012, 0.866], ["O", 0.1444, 0.432, 0.8493], ["O", 0.001, 0.0414, 0.7405], ["O", 0.4652, 0.2727, 0.9066], ["Hf", 0.9714, 0.5146, 0.7179], ["Hf", 0.8465, 0.3729, 0.9339], ["In", 0.4966, 0.8333, 0.6562], ["O", 0.1677, 0.3369, 0.6318], ["O", 0.5026, 0.5005, 0.6339], ["Hf", 0.3614, 0.8431, 0.8355], ["O", 0.5522, 0.4235, 0.7551], ["In", 0.3281, 0.5652, 0.7083], ["O", 0.2863, 0.2661, 0.8471], ["Hf", 0.6455, 0.636, 0.6639], ["Hf", 0.835, 0.9744, 0.7653], ["O", 0.3345, 0.6599, 0.9596], ["In", 0.7636, 0.5756, 0.7585], ["In", 0.0183, 0.7204, 0.8715], ["O", 0.3113, 0.1948, 0.7899], ["O", 0.9378, 0.9768, 0.8015], ["In", 0.8249, 0.2865, 0.7668], ["O", 0.6597, 0.8172, 0.6346], ["O", 0.3389, 0.1616, 0.6319], ["O", 0.0128, 0.5003, 0.6358], ["O", 0.3532, 0.8997, 0.675], ["O", 0.1829, 0.336, 0.961], ["O", 0.8172, 0.5745, 0.8584], ["O", 0.6577, 0.8389, 0.795], ["In", 0.5965, 0.1051, 0.8722], ["O", 0.7375, 0.0758, 0.7435], ["O", 0.8959, 0.3782, 0.6847], ["In", 0.9967, 0.8452, 0.6568], ["O", 0.5089, 0.4964, 0.9618], ["O", 0.6435, 0.3051, 0.636], ["O", 0.3128, 0.6831, 0.6345], ["O", 0.8375, 0.782, 0.9097], ["O", 0.8141, 0.8103, 0.6817], ["O", 0.5406, 0.5669, 0.9054], ["In", 0.5544, 0.7342, 0.8801], ["In", 0.985, 0.2755, 0.8739], ["O", 0.2187, 0.3729, 0.6859], ["O", 0.67, 0.1838, 0.9146], ["O", 0.1686, 0.5967, 0.6961], ["O", 0.513, 0.0173, 0.9598], ["O", 0.6496, 0.969, 0.6842], ["O", 0.191, 0.2199, 0.9074], ["O", 0.9586, 0.6746, 0.7377], ["O", 0.357, 0.5453, 0.7494], ["O", 0.6734, 0.3224, 0.9632], ["O", 0.8067, 0.6458, 0.635], ["Hf", 0.5754, 0.0159, 0.7189], ["O", 0.7639, 0.4698, 0.9133], ["In", 0.0242, 0.1802, 0.9375], ["In", 0.1765, 0.6673, 0.9421], ["In", 0.9435, 0.8403, 0.7202], ["O", 0.7559, 0.5848, 0.8024], ["O", 0.9191, 0.4436, 0.8005], ["O", 0.7736, 0.7743, 0.7495], ["In", 0.9099, 0.9467, 0.881], ["Hf", 0.5331, 0.3075, 0.7169], ["O", 0.8738, 0.08, 0.9059], ["Hf", 0.471, 0.1243, 0.6576], ["O", 0.9966, 0.372, 0.9113], ["O", 0.8658, 0.1847, 0.635], ["O", 0.5177, 0.0072, 0.631], ["O", 0.3236, 0.2775, 0.7321]]}, "definitions": "The barrier for holes is the channel's valence edge less the insulator's, and that for electrons is the insulator's conduction edge less the channel's. By our own rule, the glass's valence edge passes over one filled level for every 20 anions, which in oxides usually puts it 0.2 to 0.7 eV under the highest, and with nitrogen can put it further. Its conduction edge passes over up to as many empty levels that are spread over fewer than ten atoms.", "run_times": ["r²SCAN and HSE06 on the channel's crystal (4 atoms): 11 s on 16 vCPUs (Intel Xeon).", "melt, quench and vibrations of the glass with PET-MAD, 6 runs (108 atoms): 2,536 to 2,999 s each on 4 vCPUs (AMD EPYC).", "r²SCAN relaxation of the glass in the DFT code, 6 runs (108 atoms): 179 to 828 s each on 16 vCPUs (AMD EPYC, Intel Xeon).", "levels of the glass in the DFT code, once with HSE06 and twice with dielectric-dependent PBE0, 6 runs (108 atoms): 444 to 986 s each on 16 vCPUs (AMD EPYC, Intel Xeon).", "melt and quench of the insulator on the channel with PET-MAD, 10 runs (293 atoms): 1,024 to 2,036 s each on 16 vCPUs (AMD EPYC, Intel Xeon).", "r²SCAN relaxation of the stack in the DFT code, 10 runs (383 atoms): 410 to 1,141 s each on 16 vCPUs (AMD EPYC, Intel Xeon)."]}